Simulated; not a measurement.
{"property": "XPS core-level shifts at a defect", "host": "wurtzite AlN", "formula": "AlN", "space_group": "P6_3mc", "defect": "Al on a site of N", "symbol": "Al_N(-2)", "charge": -2, "series": ["Core-level shifts of the host's atoms around native defects in wurtzite AlN"], "method": "Every value is calculated by DFT, and not measured, in the plane-wave PAW program VASP 6.6.1. The cell has 160 sites, on a lattice from r²SCAN in our DFT code, with one mean-value k-point, a cutoff of 410 eV and the PAW files Al_GW and N. The start is the lowest state of this charge in an earlier search of many sites, shapes and spins, in r²SCAN and HSE06. Its relaxation is in the meta-GGA r²SCAN, as a closed shell. That state's bonds, charges and core levels are used to choose at most three atoms, within 5.5 Å of the defect. On that structure, r²SCAN, the screened hybrid HSE06 and the GGA PBEsol give each one's binding energy as the difference of two total energies (ΔSCF), without and with a whole core hole. Its electron leaves the cell, the valence electrons relax, and the atoms and the other core electrons are held. The hole has no spin, and there is no spin–orbit coupling. Such an energy holds a constant of the PAW file, so only its shift is given, from a reference in the same supercell. Our own code aligns each cell with the perfect one by its far atoms' core levels, and takes out the potential of a charged defect's images, as Kumagai and Oba's point charges (Phys. Rev. B 89, 195205) in the crystal's calculated static permittivity. Bader charges are from critic2, with the smooth valence density summed in the whole density's basins, so they can differ from all-electron ones. The warm-ups start from neutral atoms' density, which in a charged cell draws a harmless warning from VASP's mixer (BRMIX).", "definitions": "A positive shift is to a higher binding energy. It's that between two peaks of one sample, with one Fermi level, in the limit of few defects. A defect that moves the Fermi level also moves all the peaks together, which isn't counted. A charged defect's own potential is counted, with no screening by free carriers or by a nearby defect of the other sign. The initial-state part is from the Kohn–Sham core level in the ground state, and the screening part is the rest, which is negative where the electrons screen the hole better than at the reference. The final state is the one that an SCF with a closed shell reached, and there are no satellites, widths or intensities. Few atoms lie beside a dilute defect, so a shift doesn't show that its peak could be seen. A small v is a vacancy.", "lab_check": "This method missed its lab check, whose mark was a mean miss of 25%. On 36 shifts of a host's atom with one or two known bonds changed, r²SCAN's mean miss was 0.63 eV, or 56% of the measured shifts' mean size (59% in HSE06 and 52% in PBEsol). Of the 34 that were measured at 0.3 eV or more, it gave 33 the right sign and 1 almost no shift, but it gave the smaller shift of Si–H in silicon the wrong sign. All are lines of O, C, Si, Ge or As, so no metal's line was checked, and none was measured at a lone defect in a bulk crystal. They are of the same bond at a surface, at an interface or in a film, where its strain, screening and charge differ. Our shift was too large in 13 of the 14 where our defect was charged (mostly O–H), and too small in 15 of the 22 where it was neutral. On 6 shifts between two forms of a guest, mostly in heavily doped or implanted samples, r²SCAN's mean miss was 2.55 eV (89%), with every sign right. Most of that miss is from two shifts in SiO₂ between forms of opposite charge, which it made about 2.5 times too large.", "known_error": "In our tests in r²SCAN, a cell about twice as large moved 35 shifts at 16 charged defects by a mean 0.02 eV (1.5% of their mean size) and at most 0.08, and 12 shifts at 6 neutral ones by a mean 0.04 eV (6%) and at most 0.15, at a deep defect in silicon. A cutoff of 600 eV with harder PAW files for the light elements moved 20 shifts by a mean 0.01 eV (0.7%). Like atoms' core levels in the perfect cells differ by up to 0.04 eV, and mostly by under 0.01, so a shift of under 0.1 eV means little. Searching 47 defects again, with three times the random moves, found a state that was over 0.1 eV lower at 5 of their 154 stable charges (3%), all in oxides.", "notes": ["In our tests on a few gas molecules, the frozen core of this PAW file for Al put two Al 2p shifts a mean 0.15 eV (12%) off all-electron ΔSCF's in PySCF."], "lines": [{"line": "Al 2p", "atom": "Al1", "which": "part of the defect itself, on no site of Al's own or sharing one", "neighbours_in_r²SCAN": "5 Al at 2.22 to 2.76 Å", "against": "the line of Al in the perfect crystal", "shift_eV": {"r²SCAN": -6.61, "HSE06": -6.5, "PBEsol": -5.93}, "agreement_between_methods": "The three methods agree on the sign. They span 0.68 eV, or 11% of their mean size.", "parts_in_r²SCAN_eV": {"initial_state": -5.5, "screening": -1.11}, "alignment_and_images_included_in_r²SCAN_eV": -0.75, "reference_sites_in_r²SCAN": [{"neighbours": "4 N at 1.89 to 1.90 Å", "Bader_charge_e": 2.4}], "shift_in_r²SCAN_in_a_cell_of_320_sites_eV": -6.58}, {"line": "N 1s", "atom": "N18", "which": "of the N at and around the defect, the one with the largest initial-state shift, which is on or near a site of its own, 3.3 Å from the nearest part of the defect", "neighbours_in_r²SCAN": "4 Al at 1.83 to 1.94 Å", "against": "the line of N in the perfect crystal", "shift_eV": {"r²SCAN": -1.33, "HSE06": -1.33, "PBEsol": -1.26}, "agreement_between_methods": "The three methods agree on the sign. They span 0.07 eV, or 5% of their mean size.", "parts_in_r²SCAN_eV": {"initial_state": -1.17, "screening": -0.16}, "alignment_and_images_included_in_r²SCAN_eV": -0.71, "reference_sites_in_r²SCAN": [{"neighbours": "4 Al at 1.89 to 1.90 Å", "Bader_charge_e": -2.4}], "shift_in_r²SCAN_in_a_cell_of_320_sites_eV": -1.33}], "structure_in_r²SCAN": {"shape": "One Al lies on a 4-fold site of N, with 5 Al at 2.22 to 2.76 Å.", "largest_force_eV_per_Å": 0.03, "triplet_above_the_closed_shell_at_this_structure_and_k_point_eV": 2.35, "nearest_and_most_shifted_atoms": {"columns": "atom, x, y and z (Å from the defect's middle), and initial-state shift (eV; Al 2p and N 1s) from its own site in the perfect crystal, or for one of the defect's own atoms from its reference", "rows": ["Al1 0.000 0.000 0.000 -5.50", "Al2 -1.798 1.063 0.748 -1.79", "Al3 0.005 -2.090 0.745 -1.74", "Al4 1.803 1.059 0.744 -1.78", "Al5 0.002 0.018 -2.254 -1.40", "Al6 0.002 0.011 2.756 -0.48", "N7 0.007 -1.866 -2.642 -1.13", "N8 -3.238 0.051 0.016 -1.12", "N9 3.243 0.044 0.017 -1.12", "N10 -1.624 0.956 -2.646 -1.14", "N11 -1.599 -2.829 0.017 -1.08", "N12 1.630 0.957 -2.644 -1.13", "N13 1.609 -2.833 0.014 -1.06", "N14 -1.648 2.822 0.026 -1.07", "N15 1.653 2.821 0.021 -1.07", "N16 0.003 -1.935 2.642 -1.16", "N17 1.680 0.985 2.644 -1.16", "N18 -1.674 0.991 2.648 -1.17"]}, "primitive_cell_Å": ["3.1071 0.0000 0.0000", "-1.5536 2.6908 0.0000", "0.0000 0.0000 4.9789"], "supercell_matrix": [[-4, 0, 0], [1, -2, 2], [2, 5, 0]], "nearest_image_Å": 12.4}, "run_times": ["r²SCAN relaxation in VASP, with core levels and a triplet's single point (160 atoms): 520 s on 16 vCPUs (AMD EPYC).", "r²SCAN relaxation of the perfect cell in VASP, with core levels (160 atoms): 205 s on 16 vCPUs (AMD EPYC).", "r²SCAN single point in VASP, and its Bader charges in critic2, 2 runs (160 atoms): 245 to 270 s each on 16 vCPUs (AMD EPYC).", "r²SCAN single points without a core hole and with each, in VASP, from a semilocal warm-up, 3 runs (160 atoms): 252 to 513 s each on 16 vCPUs (AMD EPYC).", "HSE06 single point without a core hole, in VASP, from a semilocal warm-up, 2 runs (160 atoms): 539 to 627 s each on 16 vCPUs (AMD EPYC, Intel Xeon).", "HSE06 single point with a core hole, in VASP, from a semilocal warm-up, 4 runs (160 atoms): 339 to 462 s each on 16 vCPUs (AMD EPYC, Intel Xeon).", "PBEsol single points without a core hole and with each, in VASP, from a semilocal warm-up, 3 runs (160 atoms): 89 to 242 s each on 16 vCPUs (AMD EPYC, Intel Xeon).", "PBEsol single point without a core hole, in VASP, from a semilocal warm-up (160 atoms): 59 s on 16 vCPUs (Intel Xeon).", "r²SCAN relaxation in VASP, with core levels and a triplet's single point (320 atoms): 2,708 s on 32 vCPUs (AMD EPYC).", "r²SCAN relaxation of the perfect cell in VASP, with core levels (320 atoms): 435 s on 32 vCPUs (AMD EPYC).", "r²SCAN single points without a core hole and with each, in VASP, from a semilocal warm-up, 3 runs (320 atoms): 567 to 1,371 s each on 32 vCPUs (AMD EPYC)."]}